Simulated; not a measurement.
{"material": "amorphous SiO₂/largely crystalline HfO₂ with an oxide layer of Zr, at 10.9×10¹⁴ cations/cm²", "family": "thinner and thicker dipole layers between amorphous silica and largely crystalline hafnia", "design": {"dopant": "Zr", "codopant": null, "share": 50, "cations": 12}, "added_cations_1e14_per_cm2": {"Zr": 10.88}, "method": "Learned potentials made this structure. NEP89 quenched the two films, and PET-MAD relaxed them, and then, with every mass set to 25 u, melted the middle of the stack at 5000 K, held it at 3200 K for 4.5 ps, cooled it to 1400 K in 9 ps and then to 100 K, and relaxed it. r²SCAN at 500 eV (PAW, Γ point, dipole correction) then relaxed it for up to 12 steps, towards 0.12 eV/Å. Atoms tagged 0 stayed where the potentials put them, and those tagged 2 moved as one body. The undoped stacks' and crystalline oxides' values were calculated beforehand in the DFT code, with the same PAW files. A threshold shift is the vacuum step of a blank, which is the same stack with a layer of HfO₂, less this stack's. The blank's layer has as many cations as this one. What HSE06 adds to the blank is taken from a blank with eight. No cell was tested for whether bonds still join the silica to the hafnia.", "check_against_measurements": "At this dose the method failed its check. With La, Al and Y, mean shifts from the blank were 0.37 V off, where predicting no shift gives 0.29, though the three came out in the measured order. From the stack with no layer, which wasn't the check's zero, they were 0.20 V off. The measured values were interpolated or scaled from other doses, and the other elements and quantities are unchecked at this one. No measured shift was compared for Zr.", "limits": "There is no silicon channel, gate metal or fixed charge, and the layer was put at the interface by hand. The potentials have no explicit long-range electrostatics. PET-MAD's energies favour large dipoles more than r²SCAN's do, so it probably exaggerates differences between layers. The slab's free faces can set its gap. The melt's height is fixed by an assumed volume for each oxide, which the added thickness mostly repeats.", "note": "This is one small glass. Its step scatters from glass to glass by 0.6 to 1.2 V, depending on the layer, so only the mean of many is a prediction. A state's shares are as the DFT code divides it among the atoms, and another division would give other shares.", "zero_of_the_shifts": "The blank only adds HfO₂ to HfO₂, which should shift nothing, yet its vacuum step lies 0.41 ± 0.05 V from that of the stack with no layer, for an unknown cause. So the zero of these shifts is unsure by about that much, and those from the blank were mostly more negative than the measured ones. This layer's mean shift is negative from the blank and positive from the stack with no layer, so the calculation doesn't show which way it moves a threshold.", "threshold_shift_of_all_cells_V": {"mean": -0.118, "standard_error": 0.066, "cells": 128, "mean_from_the_stack_with_no_layer": 0.292}, "r2SCAN": {"vacuum_step_hafnia_less_silica_eV": -3.013, "slab_gap_eV": 3.304, "highest_filled_state_shares": {"O": 0.96, "Si": 0.01, "Hf": 0.01, "Zr": 0.01}, "lowest_empty_state_shares": {"O": 0.41, "Si": 0.0, "Hf": 0.58, "Zr": 0.01}, "threshold_shift_V": 0.762, "largest_force_left_eV_per_angstrom": 0.094, "dopants": {"Zr": {"effective_coordination_number": 5.41, "oxygen_bond_angstrom": 2.093, "share_of_its_oxygens_on_Si": 0.35, "share_of_its_oxygens_on_Hf": 0.56}}, "Si_O_Si_bridges": 39, "oxygens_on_one_Si": 18, "O_O_bonds": 0}, "structure_from_the_learned_potentials": {"cell_angstrom": [10.5, 10.5, 30.0], "elements": "O O O O O Si Si Si Si O Si Si O O O O O O O O Si Si O O Si Si O O O O Si O O Si Si O O Si O O Si Si Si Si O Si O O O O O O Si Si O O O Si O O O O O Si O O O O O Si O O Hf O Hf Hf Hf Hf O O O O O O O O O O O Hf O O O O O O O O O O O O O O Hf Hf Hf O O O O O Hf Hf Hf O O O O O Hf Hf Hf Hf Hf Hf O Hf O Hf Hf O O O O O Hf Hf O O Hf O O O O Zr O Zr O O O O Zr Zr O O Zr O O O O Zr O O O Zr Zr O O O O Zr Zr O O Zr O O O Zr", "tags": "011010011110010011100101011000111100001111111011100001110000000000111001221111211121211221222121121212211212212121211212122122221122111121222112111111111111111111111111111111111111", "positions_angstrom": [[1.5, 6.109, 8.358], [10.345, 8.005, 9.662], [9.303, 0.92, 17.596], [9.453, 1.032, 5.031], [1.128, 3.955, 14.524], [4.208, 8.184, 6.036], [9.647, 2.476, 5.826], [0.501, 4.608, 17.477], [0.028, 4.983, 13.865], [6.707, 8.185, 11.271], [7.105, 2.407, 10.848], [3.072, 6.487, 8.225], [7.533, 4.379, 7.728], [9.415, 5.584, 9.179], [8.498, 3.562, 5.413], [2.8, 2.696, 7.35], [2.154, 1.539, 9.665], [5.757, 3.057, 11.508], [6.747, 5.801, 9.851], [9.347, 2.106, 7.389], [7.524, 4.675, 6.141], [9.563, 2.631, 12.588], [7.769, 8.031, 7.47], [2.526, 0.806, 12.282], [6.704, 9.218, 7.5], [10.492, 6.709, 8.69], [7.234, 1.473, 15.768], [3.265, 4.152, 5.266], [8.193, 6.123, 5.757], [9.105, 8.671, 5.23], [1.477, 1.027, 11.09], [9.349, 9.863, 20.998], [9.291, 0.171, 9.474], [7.742, 2.815, 14.945], [9.963, 10.041, 5.543], [0.976, 9.902, 5.023], [5.645, 8.907, 6.315], [2.952, 1.328, 8.215], [4.589, 10.152, 10.984], [4.44, 0.242, 14.377], [7.916, 4.896, 9.213], [7.708, 8.801, 12.354], [10.0, 9.45, 10.332], [5.488, 3.812, 12.912], [9.918, 4.225, 12.537], [2.338, 2.895, 5.794], [9.077, 9.262, 11.634], [3.779, 6.696, 9.688], [7.944, 3.485, 9.998], [3.351, 7.867, 7.389], [0.69, 3.065, 5.661], [9.98, 10.101, 7.165], [4.397, 5.188, 5.904], [5.372, 0.09, 9.661], [5.919, 9.233, 8.923], [5.416, 5.434, 12.594], [5.934, 4.643, 5.701], [2.359, 10.478, 5.638], [3.961, 5.355, 7.472], [3.424, 9.337, 5.216], [2.252, 0.192, 7.27], [2.692, 1.472, 5.044], [4.458, 0.77, 8.479], [8.807, 7.499, 6.363], [10.143, 7.243, 7.226], [4.354, 6.725, 5.289], [9.25, 5.311, 14.831], [8.21, 2.009, 11.949], [6.577, 1.132, 10.014], [9.003, 0.622, 7.946], [7.481, 0.161, 7.517], [7.018, 10.036, 13.177], [4.009, 5.003, 24.548], [5.159, 3.252, 24.973], [8.023, 5.037, 20.649], [5.82, 1.645, 20.496], [0.839, 4.923, 20.676], [6.184, 8.441, 17.465], [10.408, 3.262, 24.977], [7.697, 4.301, 18.783], [10.036, 3.297, 17.252], [10.469, 8.48, 18.813], [2.716, 3.26, 24.924], [4.004, 6.841, 21.161], [5.479, 5.004, 23.159], [1.155, 6.765, 21.364], [7.598, 3.738, 16.314], [5.478, 8.505, 23.156], [10.405, 10.261, 24.972], [4.865, 6.692, 14.295], [7.963, 10.26, 24.922], [8.005, 8.509, 22.965], [5.48, 1.507, 23.154], [9.163, 2.434, 14.217], [2.714, 10.257, 24.919], [0.429, 1.551, 19.627], [5.759, 2.181, 18.59], [2.758, 1.512, 22.964], [5.056, 8.381, 19.277], [2.756, 8.511, 22.96], [2.657, 8.13, 17.067], [5.156, 10.256, 24.969], [5.153, 6.754, 24.972], [1.536, 3.184, 21.402], [4.651, 5.028, 21.04], [1.344, 10.262, 23.446], [4.309, 8.831, 21.072], [8.007, 5.008, 22.967], [10.404, 6.758, 24.973], [4.101, 2.953, 20.609], [7.962, 6.762, 24.922], [7.745, 9.245, 16.217], [6.597, 3.256, 23.447], [7.859, 8.51, 20.681], [1.347, 3.262, 23.448], [9.046, 6.83, 20.656], [6.591, 6.521, 21.295], [8.008, 1.511, 22.966], [6.411, 9.998, 21.31], [7.966, 3.259, 24.924], [9.52, 1.495, 21.002], [4.006, 8.505, 24.545], [9.257, 8.509, 24.55], [6.311, 5.173, 17.225], [6.593, 6.756, 23.448], [9.26, 5.008, 24.551], [2.712, 6.761, 24.915], [4.012, 1.506, 24.548], [4.985, 10.051, 16.888], [0.61, 8.585, 20.604], [6.595, 10.257, 23.447], [0.228, 8.511, 23.16], [4.145, 0.367, 20.773], [4.941, 6.779, 17.34], [9.508, 3.686, 21.039], [3.2, 5.93, 15.042], [9.26, 1.511, 24.551], [3.81, 3.457, 18.487], [0.23, 1.514, 23.16], [2.758, 5.006, 22.962], [1.342, 6.76, 23.444], [4.549, 3.983, 16.71], [2.57, 8.609, 19.917], [0.228, 5.01, 23.158], [6.72, 3.367, 13.853], [1.475, 7.31, 15.322], [2.492, 9.003, 14.497], [8.253, 6.958, 15.256], [4.119, 3.444, 13.678], [1.034, 10.304, 16.882], [0.824, 5.875, 16.588], [1.359, 10.357, 21.402], [7.897, 2.375, 17.881], [2.422, 1.472, 20.665], [0.284, 1.914, 11.782], [2.745, 5.061, 19.636], [0.924, 1.694, 17.522], [10.055, 8.089, 15.786], [6.396, 5.748, 15.202], [2.767, 1.676, 18.673], [5.209, 4.982, 19.141], [3.408, 7.155, 18.627], [4.334, 7.801, 12.631], [0.936, 10.026, 10.769], [6.47, 3.526, 21.335], [9.568, 9.389, 17.31], [2.942, 3.675, 15.241], [8.026, 7.664, 13.461], [0.087, 5.161, 18.932], [7.542, 6.786, 17.259], [7.886, 1.618, 19.945], [3.714, 9.818, 12.764], [5.365, 6.804, 10.909], [5.692, 8.268, 15.206], [7.694, 9.026, 18.793], [6.335, 10.261, 15.012], [1.947, 3.754, 17.42], [0.769, 6.413, 13.667], [2.545, 1.694, 15.96], [3.091, 10.159, 16.067]]}, "structure_after_r2SCAN": {"cell_angstrom": [10.5, 10.5, 30.0], "elements": "O O O O O Si Si Si Si O Si Si O O O O O O O O Si Si O O Si Si O O O O Si O O Si Si O O Si O O Si Si Si Si O Si O O O O O O Si Si O O O Si O O O O O Si O O O O O Si O O Hf O Hf Hf Hf Hf O O O O O O O O O O O Hf O O O O O O O O O O O O O O Hf Hf Hf O O O O O Hf Hf Hf O O O O O Hf Hf Hf Hf Hf Hf O Hf O Hf Hf O O O O O Hf Hf O O Hf O O O O Zr O Zr O O O O Zr Zr O O Zr O O O O Zr O O O Zr Zr O O O O Zr Zr O O Zr O O O Zr", "tags": "011010011110010011100101011000111100001111111011100001110000000000111001221111211121211221222121121212211212212121211212122122221122111121222112111111111111111111111111111111111111", "positions_angstrom": [[1.5, 6.109, 8.358], [10.336, 7.985, 9.649], [9.685, 0.859, 17.432], [9.453, 1.032, 5.031], [1.39, 3.883, 14.38], [4.208, 8.184, 6.036], [9.647, 2.476, 5.826], [0.808, 4.551, 17.401], [0.302, 4.914, 13.707], [6.864, 8.152, 11.135], [7.251, 2.345, 10.774], [3.072, 6.487, 8.225], [7.533, 4.379, 7.728], [9.454, 5.558, 9.165], [8.498, 3.562, 5.413], [2.8, 2.696, 7.35], [2.239, 1.545, 9.685], [5.927, 3.031, 11.433], [6.809, 5.7, 9.881], [9.347, 2.106, 7.389], [7.524, 4.675, 6.141], [9.732, 2.585, 12.48], [7.769, 8.031, 7.47], [2.607, 0.641, 12.294], [6.704, 9.218, 7.5], [10.501, 6.702, 8.677], [7.522, 1.46, 15.687], [3.265, 4.152, 5.266], [8.193, 6.123, 5.757], [9.105, 8.671, 5.23], [1.608, 0.926, 11.067], [9.854, 9.85, 20.878], [9.337, 0.183, 9.469], [7.984, 2.796, 14.83], [9.963, 10.041, 5.543], [0.976, 9.902, 5.023], [5.645, 8.907, 6.315], [2.952, 1.328, 8.215], [4.699, 10.159, 10.97], [4.67, 0.206, 14.358], [7.986, 4.841, 9.198], [7.829, 8.776, 12.24], [10.08, 9.454, 10.281], [5.694, 3.787, 12.829], [10.15, 4.167, 12.392], [2.338, 2.895, 5.794], [9.218, 9.306, 11.63], [3.824, 6.684, 9.679], [8.101, 3.408, 9.925], [3.351, 7.867, 7.389], [0.69, 3.065, 5.661], [9.98, 10.101, 7.165], [4.397, 5.188, 5.904], [5.417, 0.098, 9.616], [5.912, 9.212, 8.91], [5.604, 5.406, 12.555], [5.934, 4.643, 5.701], [2.359, 10.478, 5.638], [3.961, 5.355, 7.472], [3.424, 9.337, 5.216], [2.252, 0.192, 7.27], [2.692, 1.472, 5.044], [4.458, 0.77, 8.479], [8.807, 7.499, 6.363], [10.143, 7.243, 7.226], [4.354, 6.725, 5.289], [9.523, 5.265, 14.657], [8.358, 1.962, 11.883], [6.668, 1.09, 9.955], [9.003, 0.622, 7.946], [7.481, 0.161, 7.517], [7.092, 9.995, 13.051], [4.546, 4.958, 24.398], [5.696, 3.207, 24.823], [8.558, 5.002, 20.47], [6.289, 1.624, 20.329], [1.346, 4.888, 20.549], [6.562, 8.409, 17.33], [10.946, 3.217, 24.827], [8.1, 4.281, 18.649], [10.358, 3.235, 17.176], [10.866, 8.462, 18.716], [3.254, 3.215, 24.774], [4.489, 6.786, 21.045], [6.017, 4.959, 23.009], [1.657, 6.729, 21.225], [7.94, 3.726, 16.189], [6.016, 8.46, 23.007], [10.943, 10.216, 24.822], [5.146, 6.663, 14.254], [8.501, 10.214, 24.773], [8.543, 8.464, 22.815], [6.017, 1.462, 23.004], [9.392, 2.408, 14.109], [3.251, 10.212, 24.77], [0.883, 1.501, 19.516], [6.199, 2.159, 18.451], [3.295, 1.467, 22.815], [5.542, 8.284, 19.165], [3.294, 8.466, 22.81], [2.981, 7.999, 16.997], [5.693, 10.211, 24.82], [5.691, 6.709, 24.822], [2.038, 3.146, 21.255], [5.206, 5.005, 20.914], [1.882, 10.217, 23.297], [4.799, 8.782, 20.916], [8.544, 4.963, 22.818], [10.942, 6.713, 24.823], [4.576, 2.94, 20.468], [8.5, 6.717, 24.773], [8.066, 9.242, 16.063], [7.135, 3.211, 23.298], [8.395, 8.525, 20.502], [1.885, 3.217, 23.299], [9.53, 6.828, 20.551], [7.062, 6.373, 21.139], [8.546, 1.466, 22.816], [6.924, 9.944, 21.168], [8.503, 3.214, 24.774], [9.961, 1.494, 20.871], [4.544, 8.46, 24.396], [9.794, 8.464, 24.401], [6.678, 5.144, 17.094], [7.131, 6.71, 23.298], [9.797, 4.963, 24.402], [3.25, 6.716, 24.766], [4.549, 1.46, 24.398], [5.316, 10.006, 16.846], [1.102, 8.548, 20.46], [7.132, 10.212, 23.297], [0.766, 8.466, 23.011], [4.644, 0.327, 20.607], [5.314, 6.75, 17.169], [9.987, 3.618, 20.942], [3.478, 5.846, 14.964], [9.798, 1.466, 24.402], [4.19, 3.438, 18.349], [0.767, 1.469, 23.011], [3.295, 4.961, 22.813], [1.88, 6.715, 23.294], [4.886, 3.938, 16.579], [3.056, 8.564, 19.777], [0.766, 4.965, 23.009], [6.927, 3.345, 13.779], [1.772, 7.21, 15.21], [2.784, 8.909, 14.48], [8.57, 6.917, 15.093], [4.339, 3.359, 13.583], [1.409, 10.226, 16.832], [1.053, 5.797, 16.478], [1.89, 10.299, 21.264], [8.305, 2.342, 17.724], [2.91, 1.422, 20.513], [0.426, 1.812, 11.738], [3.137, 5.061, 19.454], [1.278, 1.631, 17.418], [10.368, 8.034, 15.66], [6.717, 5.735, 15.086], [3.214, 1.632, 18.535], [5.591, 4.969, 18.973], [3.828, 7.064, 18.502], [4.553, 7.754, 12.601], [1.058, 9.963, 10.649], [6.983, 3.482, 21.189], [9.909, 9.326, 17.182], [3.191, 3.622, 15.136], [8.175, 7.634, 13.338], [0.419, 5.089, 18.878], [7.914, 6.754, 17.118], [8.347, 1.572, 19.787], [3.924, 9.76, 12.747], [5.46, 6.792, 10.841], [5.959, 8.269, 15.13], [8.153, 9.002, 18.616], [6.594, 10.257, 14.925], [2.264, 3.715, 17.345], [1.068, 6.338, 13.541], [2.828, 1.646, 15.883], [3.414, 10.093, 16.028]]}, "run_times": ["melt and quench of 2 cells with the learned potential PET-MAD, 64 runs (180 atoms): 3,702 to 5,894 s each on 4 vCPUs (AMD EPYC, Intel Xeon).", "r²SCAN relaxation, 128 runs (180 atoms): 91 to 1,520 s each on 16 vCPUs (AMD EPYC, Intel Xeon).", "HSE06 single point, 4 runs (180 atoms): 464 to 622 s each on 16 vCPUs (AMD EPYC)."]}